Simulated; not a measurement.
{"material": "CuZn(110) on TaN-ended TaN(10−11) (tungsten carbide structure)", "family": "metal films on conducting carbides and nitrides", "design": {"metal": "CuZn(110)", "substrate": "theta-TaN(10-11):TaN"}, "interface": "CuZn(110) on TaN-ended TaN(10−11) (tungsten carbide structure)", "metal_structure": "caesium chloride", "model": "A clean film on a clean face, at 0 K. It is strained to a common cell with at least six of its atoms to a layer, and never to a smaller one or a multiple of that, even where the two lattices match, so it usually meets the face at many different sites. The work of adhesion is the work to part them, or twice the metal's surface energy if that is less. The contact angle follows from it by the Young–Dupré equation.", "method": "r²SCAN+rVV10 with PAW at 450 eV, in the DFT code. The learned potential PET-MAD searched for the face's reconstruction and the film's placing, and DFT relaxed the lowest that it found, with the ceramic's lower half held and the film's outer layers rigid. There is no dipole correction. Each material's crystal and surface energy, and an insulator's band edges, were calculated once beforehand, and aren't among this design's timed runs.", "check_against_measurements": {"summary": "The work of adhesion was compared with published wetting, mostly read at second hand (Samsonov 1980, Xiao 1996, Nicholas 1998, Frage 2002, and others). Nearly all is of liquid drops, whose works were divided by 0.78, the median ratio of the liquids' measured tensions to the calculated surface energies. Only six pairs on these crystals were scored, too few for a verdict. Changes between Ag, Cu, Co and Ni on TiN were 0.89 J/m² off, against 1.68 for predicting none. The one change of substrate was 2.7 J/m² off, against a single doubtful angle for Co on ZrN, so the least change is supported only for a change of metal. On TiN and TiC, Ag, Cu, Co and Sn came out 0.5 to 1.2 J/m² too high. Pairs that reacted in the laboratory or were disputed were left out, though some are allowed here, such as Co on TiC. The angle was not scored, and the height is unchecked. Those six are all on the rock salt structure. Two that were found later, Cu on Mo₂C and Ag on Ti₂SnC, were missed by 0.1 and 0.2 J/m². The second was calculated to wet fully, so its value is just twice silver's surface energy. The other structures are unchecked, as are films of Sb, Bi and compounds.", "properties": {"work of adhesion": {"bar": "missed, with an error in a change of 1.30 J/m² where at most 0.45 was allowed, on 4 independent changes where 8 were needed", "least_change_taken_as_resolved": "1.5 J/m²"}}}, "known_limit": "The work to part is the strained film's, while the metal's surface energy is the unstrained one. The contact angle, the cap on the work of adhesion and any interface energy therefore mix the two, and may be biased where the strain changes the film's area by over 5%, as it does in this cell. The size of that bias wasn't calculated.", "warnings": ["This face's ending names its highest atoms, or an ionic crystal's highest cation, which needn't make up its whole outer plane.", "The film is perfectly ordered, and none of its elements is let gather at a face. Its contact angle is only formal."], "work_of_adhesion_J_per_m2": 2.37, "work_to_part_J_per_m2": 2.37, "work_to_part_before_sides_relax_J_per_m2": 2.85, "work_to_part_by_PET_MAD_J_per_m2": 2.08, "given_back_as_sides_relax_J_per_m2": {"film": 0.28, "ceramic": 0.19}, "contact_angle_degrees": 62, "metal_surface_energy_J_per_m2": 1.61, "ceramic_surface_energy_mean_of_both_faces_J_per_m2": 3.71, "first_layer_above_highest_ceramic_atom_angstrom": 2.22, "first_layer_to_nearest_ceramic_atom": {"Cu–N": {"least_angstrom": 2.04, "mean_angstrom": 2.58, "film_atoms": 4, "film_atoms_near_the_least": 2, "near_means_within_angstrom": 0.35}, "Cu–Ta": {"least_angstrom": 2.68, "mean_angstrom": 2.76, "film_atoms": 4, "film_atoms_near_the_least": 4, "near_means_within_angstrom": 0.35}, "Zn–N": {"least_angstrom": 2.1, "mean_angstrom": 2.7, "film_atoms": 4, "film_atoms_near_the_least": 1, "near_means_within_angstrom": 0.35}, "Zn–Ta": {"least_angstrom": 2.7, "mean_angstrom": 2.85, "film_atoms": 4, "film_atoms_near_the_least": 4, "near_means_within_angstrom": 0.35}}, "in_the_top_angstrom_of_a_cell_of_the_bare_face": "1 N and 1 Ta", "area_angstrom2": 45.0, "film_principal_strains": [0.0042, -0.0625], "angle_as_laid_between_film_shortest_in_plane_bond_and_face_shortest_repeat_degrees": 11.4, "k_mesh": [5, 3, 1], "crystals": ["TaN is indexed in P-6m2, with a = 2.930 Å, c = 2.880 Å, as DFT relaxed it. It started from the Crystallography Open Database's entry 1538016, which PET-MAD relaxed first.", "CuZn is indexed in Pm-3m, with a = 2.906 Å, as DFT relaxed it. It started from the Crystallography Open Database's entry 9008814, which PET-MAD relaxed first."], "structure_relaxed_by_PET_MAD": {"cell_angstrom": [[5.153, -2.737, 0.0], [6.127, 5.474, 0.0], [0.0, 0.0, 27.365]], "elements": ["N", "N", "N", "N", "Ta", "Ta", "Ta", "Ta", "N", "N", "N", "N", "Ta", "Ta", "Ta", "Ta", "N", "N", "N", "N", "Ta", "Ta", "Ta", "Ta", "N", "N", "N", "N", "Ta", "Ta", "Ta", "Ta", "N", "N", "N", "N", "Ta", "Ta", "Ta", "Ta", "Zn", "Zn", "Zn", "Zn", "Cu", "Cu", "Cu", "Cu", "Zn", "Zn", "Zn", "Zn", "Cu", "Cu", "Cu", "Cu", "Zn", "Zn", "Zn", "Zn", "Cu", "Cu", "Cu", "Cu", "Zn", "Zn", "Zn", "Zn", "Cu", "Cu", "Cu", "Cu"], "positions_angstrom": [[1.002, 0.379, 13.283], [5.115, 0.381, 13.26], [4.061, 3.13, 13.281], [8.174, 3.114, 13.272], [3.144, 1.228, 13.12], [7.239, 1.19, 13.136], [6.203, 3.918, 13.164], [4.18, -1.52, 13.204], [7.257, -0.364, 11.511], [6.218, 2.37, 11.518], [10.333, 2.374, 11.536], [3.152, -0.362, 11.522], [1.105, 0.42, 11.197], [5.21, 0.42, 11.188], [4.168, 3.163, 11.191], [8.284, 3.162, 11.194], [5.247, -1.137, 9.591], [4.204, 1.607, 9.59], [8.315, 1.606, 9.593], [7.268, 4.342, 9.593], [7.313, -0.345, 9.279], [6.268, 2.392, 9.279], [10.376, 2.392, 9.279], [3.204, -0.345, 9.279], [2.211, 0.843, 7.664], [6.319, 0.843, 7.664], [5.274, 3.58, 7.664], [9.383, 3.58, 7.664], [5.299, -1.114, 7.373], [4.254, 1.623, 7.373], [8.363, 1.623, 7.373], [7.318, 4.36, 7.373], [0.232, 0.087, 5.837], [4.34, 0.087, 5.837], [3.295, 2.825, 5.837], [7.404, 2.825, 5.837], [2.231, 0.85, 5.5], [6.339, 0.85, 5.5], [5.294, 3.588, 5.5], [9.403, 3.588, 5.5], [6.519, -0.59, 15.277], [9.161, -2.086, 15.687], [10.994, 1.468, 15.813], [13.574, 0.01, 15.377], [4.401, -1.687, 15.894], [7.044, -3.053, 15.042], [8.84, 0.292, 15.342], [11.36, -0.909, 15.631], [5.813, -2.404, 17.72], [8.252, -3.635, 17.759], [10.063, -0.267, 17.669], [7.552, 1.058, 17.605], [10.534, -2.722, 17.665], [7.896, -1.271, 17.758], [9.658, 2.18, 17.748], [12.3, 0.666, 17.763], [6.626, -0.631, 19.81], [9.202, -2.0, 19.81], [10.977, 1.422, 19.81], [13.554, 0.053, 19.81], [4.45, -1.658, 19.81], [7.026, -3.026, 19.81], [8.801, 0.395, 19.81], [11.378, -0.974, 19.81], [5.738, -2.342, 21.865], [8.314, -3.711, 21.865], [10.09, -0.289, 21.865], [7.513, 1.079, 21.865], [10.49, -2.684, 21.865], [7.914, -1.316, 21.865], [9.689, 2.106, 21.865], [12.266, 0.737, 21.865]]}, "structure_relaxed_by_DFT": {"cell_angstrom": [[5.153, -2.737, 0.0], [6.127, 5.474, 0.0], [0.0, 0.0, 27.365]], "elements": ["N", "N", "N", "N", "Ta", "Ta", "Ta", "Ta", "N", "N", "N", "N", "Ta", "Ta", "Ta", "Ta", "N", "N", "N", "N", "Ta", "Ta", "Ta", "Ta", "N", "N", "N", "N", "Ta", "Ta", "Ta", "Ta", "N", "N", "N", "N", "Ta", "Ta", "Ta", "Ta", "Zn", "Zn", "Zn", "Zn", "Cu", "Cu", "Cu", "Cu", "Zn", "Zn", "Zn", "Zn", "Cu", "Cu", "Cu", "Cu", "Zn", "Zn", "Zn", "Zn", "Cu", "Cu", "Cu", "Cu", "Zn", "Zn", "Zn", "Zn", "Cu", "Cu", "Cu", "Cu"], "positions_angstrom": [[0.992, 0.335, 13.248], [5.06, 0.372, 13.239], [4.026, 3.116, 13.27], [8.188, 3.078, 13.252], [3.137, 1.228, 13.097], [7.245, 1.182, 13.119], [6.248, 3.912, 13.139], [4.229, -1.518, 13.165], [7.256, -0.371, 11.495], [6.222, 2.37, 11.515], [10.343, 2.369, 11.531], [3.159, -0.368, 11.51], [1.101, 0.41, 11.176], [5.2, 0.416, 11.179], [4.172, 3.16, 11.19], [8.284, 3.153, 11.187], [5.253, -1.133, 9.587], [4.208, 1.608, 9.587], [8.32, 1.606, 9.59], [7.273, 4.341, 9.587], [7.313, -0.345, 9.279], [6.268, 2.392, 9.279], [10.376, 2.392, 9.279], [3.204, -0.345, 9.279], [2.211, 0.843, 7.664], [6.319, 0.843, 7.664], [5.274, 3.58, 7.664], [9.383, 3.58, 7.664], [5.299, -1.114, 7.373], [4.254, 1.623, 7.373], [8.363, 1.623, 7.373], [7.318, 4.36, 7.373], [0.232, 0.087, 5.837], [4.34, 0.087, 5.837], [3.295, 2.825, 5.837], [7.404, 2.825, 5.837], [2.231, 0.85, 5.5], [6.339, 0.85, 5.5], [5.294, 3.588, 5.5], [9.403, 3.588, 5.5], [6.603, -0.5, 15.385], [9.194, -2.046, 15.686], [11.002, 1.516, 15.787], [13.59, 0.12, 15.326], [4.452, -1.641, 15.83], [6.994, -2.887, 15.107], [8.908, 0.345, 15.293], [11.371, -0.829, 15.535], [5.847, -2.369, 17.65], [8.274, -3.583, 17.686], [10.079, -0.215, 17.602], [7.59, 1.103, 17.497], [10.562, -2.666, 17.636], [7.912, -1.217, 17.728], [9.677, 2.247, 17.714], [12.326, 0.69, 17.706], [6.644, -0.598, 19.75], [9.22, -1.967, 19.75], [10.996, 1.455, 19.75], [13.572, 0.086, 19.75], [4.468, -1.625, 19.75], [7.044, -2.993, 19.75], [8.82, 0.428, 19.75], [11.396, -0.94, 19.75], [5.756, -2.309, 21.805], [8.333, -3.678, 21.805], [10.108, -0.256, 21.805], [7.532, 1.113, 21.805], [10.509, -2.651, 21.805], [7.932, -1.282, 21.805], [9.708, 2.139, 21.805], [12.284, 0.77, 21.805]]}, "run_times": ["search of a film's placings with PET-MAD (72 atoms): 41 s on 16 vCPUs (Intel Xeon).", "r²SCAN+rVV10 relaxation of a slab, 5 runs (32 to 72 atoms): 44 to 359 s each on 16 vCPUs (AMD EPYC, Intel Xeon)."]}